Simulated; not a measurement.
{"formula": "V3O5", "space_group": "P2/c", "property": "band gap and magnetic moments under pressure", "method": {"name": "r²SCAN+U (U = 1 eV on V), from cells of slightly less and more volume with the shape and atoms relaxed, at 0 K", "program": "dft", "known_error": "In our tests of r²SCAN on nine mostly stiff crystals without moments, the gap's dE/d ln V was on average 1.0 eV from the measured one and its dE/dP 7 meV per GPa, though a soft crystal's error per GPa can be many times that, and those tests say nothing of a magnet's slopes."}, "notes": ["The remaining notes are on the crystal's structure and ground state.", "In our tests on oxides, the gap in r²SCAN with a U missed measured ones by 0.5 eV on average, and was about as often too wide as too narrow.", "r²SCAN+U can choose the wrong magnetic order, or give one to a crystal that really has none."], "values": {"gap_slope_with_pressure_meV_per_GPa": -10.8, "gap_slope_with_log_volume_eV": 2.28, "least_direct_gap_slope_with_log_volume_eV": 2.52, "log_moment_slope_with_log_volume": 0.2, "hydrostatic_bulk_modulus_GPa": 210}, "measured": ["Measured: bulk modulus 269 GPa (single crystal, isothermal, linear PV fit, diamond anvil cell XRD)."], "structure": {"cell": {"a": 9.862, "b": 5.083, "c": 6.96, "beta": 109.14}, "sites": [["V", "2a", 0, 0, 0], ["V", "2b", 0.5, 0.5, 0], ["V", "4g", 0.1301, 0.495, 0.4082], ["V", "4g", 0.3662, 0.0032, 0.0916], ["O", "2e", 0, 0.1853, 0.25], ["O", "2f", 0.5, 0.2951, 0.25], ["O", "4g", 0.0781, 0.3413, 0.6357], ["O", "4g", 0.1992, 0.15, 0.0345], ["O", "4g", 0.3142, 0.3404, 0.4777], ["O", "4g", 0.4181, 0.1509, 0.863]], "relaxed_in": "r²SCAN+U (U = 1 eV on V)", "starting_structure": "a measured one from the Crystallography Open Database"}, "ground_state": {"method": "r²SCAN+U", "program": "dft", "energy_above_hull_meV_per_atom": 0, "band_gap_eV": 0.56, "magnetic_order": "ferromagnetic"}, "notes_on_the_results": {"notes": ["With 2% less and more volume (steps of 0.02 in ln V), and the shape and atoms relaxed, in the same magnetic order, the pressure changes by +4.39 and −4.03 GPa, which is a bulk modulus of 210 GPa. Each 1% of volume changes a by 0.30%, b by 0.33% and c by 0.36%, and the angles too.", "The r²SCAN+U gap changes by −44 meV when squeezed and by +47 meV when stretched, so dE/d ln V is 2.28 eV and dE/dP is −10.8 meV per GPa.", "The least direct gap changes by −50 meV when squeezed and by +51 meV when stretched, so its dE/d ln V is 2.52 eV and its dE/dP is −12.0 meV per GPa.", "The integral of the spin density's size, which is 0.68 μB per atom, changes by −0.39% when squeezed and by +0.40% when stretched, so d ln m/d ln V is 0.20. The net moment doesn't change."]}, "run_times": {"this_property": ["r²SCAN+U relaxation in a fixed cell, 7 runs (32 atoms, 120 k-points, spin-polarised): from 38 s (1 step) to 2.2 min (7 steps) on 16 vCPUs (AMD EPYC), summing to 10 min.", "r²SCAN+U single point with band energies, 3 runs (32 atoms, 120 k-points, bands at 59 k-points, spin-polarised): 37 to 43 s each on 16 vCPUs (AMD EPYC), summing to 2.0 min.", "Together these used 3.2 vCPU-hours."]}}